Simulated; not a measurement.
{"formula": "CaLa2PdPt2Sn3", "space_group": "Amm2", "property": "optical response and colour of a metal", "method": {"name": "r²SCAN", "program": "dft", "known_error": "In our tests on 21 metals, its reflectance near 633 nm missed the measured one by 4 percentage points in the median, but by 19 to 28 in copper, TiN and AuAl₂, and in an earlier test by 38 in VN."}, "notes": ["The spectrum is that of independent particles, without local fields or spin–orbit coupling. The free electrons' damping isn't calculated, but taken as 0.1 eV. The transitions between bands are smeared by 0.1 eV, and their lifetimes, which would smooth peaks and dips, are left out.", "A reflectance is a flat surface's at normal incidence, and the colour is that of its mirror reflection in daylight. They and ε are means over polarisations. The film is free-standing and has that mean ε, and the sunlight is AM1.5G. The sphere is far smaller than the wavelength, and a value for a range is a mean over photon energy. The dip is the lowest clear local minimum from 390 to 750 nm, and its place is only rough.", "r²SCAN misplaces the f levels of La, so the transitions from or to them are unreliable.", "The lowest plasmon is taken as the first energy at which ε₁ rises through zero with an ε₂ under 2, or under 5 if that zero is sharp. The strongest peak of energy loss can lie far higher. Over 8 eV ε₁ often grazes zero, so the plasmon can be many eV wide, and another zero could have counted. Its energy hasn't been tested against measurement."], "structure": {"cell": {"a": 4.194, "b": 13.211, "c": 7.578}, "sites": [["Ca", "2a", 0, 0, 0], ["La", "4d", 0, 0.2088, 0.3793], ["Pd", "2a", 0, 0, 0.5893], ["Pt", "4e", 0.5, 0.1685, 0.0931], ["Sn", "2b", 0.5, 0, 0.3332], ["Sn", "4e", 0.5, 0.121, 0.7185]], "relaxed_in": "r²SCAN", "starting_structure": "a calculated one from the Open Quantum Materials Database"}, "values": {"unscreened_plasma_energy_of_free_electrons_eV": 2.91, "least_unscreened_plasma_energy_over_polarisations_eV": 2.57, "polarisation_of_plasmon_and_onset": "along a", "lowest_plasmon_eV": 13.25, "interband_onset_eV": null, "reflectance_percent": {"450 nm": 47, "550 nm": 50, "633 nm": 56, "650 nm": 58}, "permittivity_at_633_nm": {"ε1": -3.4, "ε2": 19}, "dip_in_reflectance": {"wavelength_nm": 400, "reflectance_percent": 42}, "interband_ε2": {"0.5 eV": 25, "0.75 eV": 29, "1 eV": 25, "1.25 eV": 26, "1.5 eV": 31, "2 eV": 18, "3 eV": 12, "5 eV": 7.7}, "plasmonic_quality_−ε1/ε2_at_633_nm": 0.18, "colour_CIELAB": {"L*": 76, "a*": 2, "b*": 4, "C*": 4}, "sunlight_absorbed_by_an_opaque_piece_percent": 47, "daylight_through_a_10_nm_film_percent": 27, "width_of_hyperbolic_range_eV": 0.0, "absorption_of_a_small_sphere_in_water_um2_per_um3": {"400 to 700 nm": 16, "700 to 1350 nm": 4.2}, "mean_interband_ε2_from_800_to_2500_nm": 27}, "ground_state": {"method": "r²SCAN", "program": "dft", "energy_above_hull_meV_per_atom": 7, "magnetic_order": "none"}, "notes_on_the_results": {"notes": ["The free electrons' plasma energy is 2.91 eV (3.4 along a, 2.6 along b and 2.7 along c). The plasmon is given for light polarised along a, where the crystal conducts best. That polarisation's ε₁ first rises through zero at 0.52 eV, but with an ε₂ of 33 that is too damped to count as a plasmon. The lowest zero that is sharp, or has little loss, is the plasmon at 13.25 eV.", "Up to 8 eV, the mean ε₂ of the transitions between bands has local peaks of 31 at 0.7 eV and 33 at 1.6 eV. For light polarised along a, the ε₂ of the transitions between bands is already over 1 at 0.3 eV, the lowest energy that is looked at, so no onset is given. A clear window, in which it stays under 1 just above the plasmon, is looked for only where the plasmon lies under 5 eV.", "At 633 nm, by axis, ε is 0.79 + 13i along a, −4.7 + 22i along b and −6.2 + 22i along c. Depending on the polarisation, it reflects 46% along a, 59% along b and 61% along c, a contrast of 15 points.", "The absorption of a small sphere of it in water has no strong, clear peak between 0.5 and 5 eV, but rises to 64 μm² per μm³ by 5 eV. The sphere's plasmon needs ε₁ near −3.5 and a small ε₂.", "From 1.92 eV to 2.54 eV, ε₁ is negative for one polarisation and positive for another, and that is the widest of several such stretches. But to count as hyperbolic it has to be larger in size than ε₂ in both, and no such range is 0.05 eV wide. Within that stretch it comes nearest at 2.04 eV, where ε is 2.7 + 13i along a, −3.1 + 19i along b and −3.8 + 19i along c."]}, "run_times": {"this_property": ["r²SCAN single point with independent-particle optics (9 atoms, 288 k-points, 72-point k-mesh for the optics, 168 bands, k·p interpolation between the k-points): 2.4 min on 4 vCPUs (AMD EPYC)."]}}